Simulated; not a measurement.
{"formula": "NaScVF6", "space_group": "P4_2nm", "property": "electric field gradients and quadrupole couplings", "method": {"name": "r²SCAN+U (U = 1 eV on V)", "program": "dft", "known_error": "In our tests on 74 crystals, none a known magnet or with a U, 83 quadrupole couplings lay typically 10% from the measured ones, but small ones can be far off, and in four salts with nearly degenerate d orbitals Fe's Mössbauer splittings were mostly 1.6 to 3 times too large."}, "notes": ["The gradients are for atoms at rest. Vzz is the tensor's principal value of largest size. A coupling is the size of eQVzz/h, for the isotope's tabulated quadrupole moment Q (Stone, IAEA, INDC(NDS)-0833, 2021). A site's number counts its element's sites in the structure's order.", "The gradients are those of the magnetic state, whose order, uneven filling of the orbitals or slight distortion can give a site a gradient or an asymmetry that the structure's symmetry forbids. Where it makes a site's atoms differ, the largest is given. An NQR line leaves out the hyperfine field of that order, which would split it.", "The remaining notes are on the crystal's structure and ground state.", "In our tests on five chlorides and bromides, the gap in r²SCAN with a U was up to 1.5 eV too narrow. We have tested no fluoride, whose gap may be several eV too narrow.", "r²SCAN+U can choose the wrong magnetic order, or give one to a crystal that really has none."], "caution": "Some of these results are doubtful; see the notes after them.", "structure": {"cell": {"a": 4.915, "c": 9.778}, "sites": [["Na", "2a", 0, 0, 0], ["Sc", "2a", 0, 0, 0.3335], ["V", "2a", 0, 0, 0.6688], ["F", "4c", 0.1824, 0.1824, 0.4963], ["F", "4c", 0.201, 0.201, 0.1841], ["F", "4c", 0.2088, 0.2088, 0.8231]], "relaxed_in": "r²SCAN+U (U = 1 eV on V)", "starting_structure": "a calculated one from the Alexandria database"}, "values": {"sites": {"Na": {"Vzz_1e21_V_per_m2": 0.59, "asymmetry": 0.95, "Vzz_axis": "at right angles to c", "isotope": "23Na", "quadrupole_coupling_size_MHz": 1.49, "highest_NQR_line_MHz": 0.849}, "Sc": {"Vzz_1e21_V_per_m2": 1.83, "asymmetry": 0.79, "isotope": "45Sc", "quadrupole_coupling_size_MHz": 9.71, "highest_NQR_line_MHz": 1.94}, "V": {"Vzz_1e21_V_per_m2": 1.0, "asymmetry": 0.39, "isotope": "51V", "quadrupole_coupling_size_MHz": 1.26, "highest_NQR_line_MHz": 0.265}, "F1": {"Vzz_1e21_V_per_m2": 3.81, "asymmetry": 0.87}, "F2": {"Vzz_1e21_V_per_m2": 5.41, "asymmetry": 0.6}, "F3": {"Vzz_1e21_V_per_m2": 5.42, "asymmetry": 0.48}}}, "ground_state": {"method": "r²SCAN+U", "program": "dft", "energy_above_hull_meV_per_atom": 8, "magnetic_order": "ferromagnetic", "kind_of_order_is_decided_in_this_method": false}, "notes_on_the_results": {"notes": ["Where the asymmetry is near 1, Vzz's sign and axis say little.", "The remaining notes are on the crystal's structure and ground state.", "The magnetic order is undecided, since the lowest states are too close to rank with confidence.", "The gap depends on the order: in r²SCAN+U and on the same k-points, another state, with opposed spins and no net moment, has a gap that is 0.05 eV wider."]}, "run_times": {"this_property": ["r²SCAN+U single point with electric field gradients (18 atoms, 192 k-points, spin-polarised): 28 s on 16 vCPUs (Intel Xeon)."]}}